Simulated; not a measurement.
{"formula": "Ta3S2", "space_group": "Aem2", "property": "lattice thermal conductivity", "of": {"temperature_K": 600}, "method": {"name": "the phonons' Boltzmann equation with three-phonon, four-phonon and isotope scattering but none by electrons, and wave-like tunnelling between branches, on forces from r²SCAN", "program": "The DFT code, phono3py 4.13 and FourPhonon 1.3, with our own scripts for the force constants", "known_error": "In our test of r²SCAN near 300 K on 44 crystals that are bonded in three dimensions, it lay typically 13% above single crystals' measured values and 50% above polycrystals', and one in ten was off by a factor of 2. None of those was a metal or a magnet, or held hydrogen."}, "notes": ["The conductivity is a mean over directions, for the perfect lattice as it is at 0 K, whether or not that survives to this temperature.", "The force constants were fitted to the forces in 70 randomly displaced supercells, without the long-range forces of Born charges, which need a gap.", "In r²SCAN the crystal has no gap, or one of under 0.1 eV. Heat that electrons carry, which is most of a good metal's, is left out, and so is their scattering of phonons. In our test, InAs, InSb and black phosphorus, whose calculated gaps are under 0.1 eV, came within 13% of their measured conductivities. Cu, TiC and θ-TaN came within 15% of the lattice's part in published calculations that have that scattering, but W was 4 times as high. Al was about 2 to 3.5 times as high as published even without it. TiN, HfN, TaC and NbC, which were checked for their high values, were 4 to 9 times as high as published lattice parts.", "The strongest bonds set the cubic forces' share, which says little of a loosely held atom.", "The carriers' medians are weighted by the heat that each mode carries, and that of the free path needn't be the product of the other two. These medians follow whichever modes still carry the heat, so more scattering can raise them.", "The carriers' speed along a direction is only its part that way, and the figures that name no direction are of the mean.", "Branches are counted from the lowest at each wavevector.", "The phonons' mesh has 378 wavevectors, and a listed mode's share of the heat is that of all its equivalent wavevectors together. The modes nearest Γ also stand for the longer waves that the mesh misses, so their shares, and those of the lowest frequencies, depend on the mesh.", "Tunnelling between branches is in the conductivity, and is left out of the shares of the heat and of the medians. Tunnelling isn't calculated again for any figure in grains, with one isotope or without four-phonon scattering.", "The grains' walls are taken to scatter every phonon.", "The heat capacity and the diffusivity too are the vibrations' alone.", "The supercells' electrons are smeared by 0.2 eV, which weakens any anomaly that comes from the Fermi surface.", "Wavevectors q are in the reciprocal axes of the conventional cell.", "The values leave out spin–orbit coupling."], "caution": "The crystal's structure or ground state is in some doubt; see the notes after the results.", "structure": {"cell": {"a": 7.497, "b": 17.327, "c": 5.645}, "sites": [["Ta", "4c", 0.0055, 0.25, 0], ["Ta", "4c", 0.3423, 0.25, 0.2669], ["Ta", "8d", 0.1045, 0.1082, 0.2517], ["Ta", "8d", 0.2802, 0.1669, 0.7445], ["S", "8d", 0.1717, 0.0412, 0.8773], ["S", "8d", 0.4155, 0.1172, 0.3749]], "relaxed_in": "r²SCAN", "starting_structure": "a measured one from the Crystallography Open Database"}, "values": {"conductivity_W_per_m_K": 6.2, "conductivity_by_axis_W_per_m_K": {"a": 6.0, "b": 3.6, "c": 9.1}, "isotopically_pure_conductivity_W_per_m_K": 6.2, "conductivity_in_100_nm_grains_W_per_m_K": 3.9, "lattice_thermal_diffusivity_mm2_per_s": 2.8, "isochoric_heat_capacity_MJ_per_m3_K": 2.2, "heat_carriers": {"median_free_path_nm": 36, "median_speed_km_per_s": 2.3, "median_lifetime_ps": 19, "percent_of_heat_capacity_that_carries_half_the_heat": 1.3}, "heat_carriers_along_the_best_direction": {"median_speed_km_per_s": 1.7, "median_lifetime_ps": 15, "percent_of_heat_capacity_that_carries_half_the_heat": 1.9}, "heat_carriers_along_the_worst_direction": {"median_speed_km_per_s": 1.7, "median_lifetime_ps": 27, "percent_of_heat_capacity_that_carries_half_the_heat": 0.29}, "frequency_below_which_heat_is_carried_cm-1": {"50%": 55, "90%": 136}, "percent_of_heat_by_frequency_cm-1": {"0 to 20": 9, "20 to 40": 27, "40 to 60": 17, "60 to 80": 15, "80 to 100": 13, "100 to 120": 6, "120 to 140": 4, "140 to 160": 2, "160 to 180": 2, "180 to 200": 2, "over 200": 4}, "percent_of_heat_by_branch": {"1": 23, "2": 22, "3": 23, "4": 5, "5": 4, "6": 3, "7 to 60": 20}, "modes_that_carry_the_most_heat": [{"branch": 3, "at": "q = (1/7, 1/3, 1/9)", "equivalent_wavevectors": 8, "frequency_cm-1": 48, "speed_km_per_s": 4.0, "lifetime_ps": 27, "percent_of_heat": 2.3}, {"branch": 3, "at": "q = (0, 0, 1/9)", "equivalent_wavevectors": 2, "frequency_cm-1": 31, "speed_km_per_s": 4.6, "lifetime_ps": 61, "percent_of_heat": 2.3}, {"branch": 3, "at": "q = (1/7, 0, 0)", "equivalent_wavevectors": 2, "frequency_cm-1": 33, "speed_km_per_s": 5.0, "lifetime_ps": 53, "percent_of_heat": 2.3}, {"branch": 3, "at": "q = (1/7, 1/3, 0)", "equivalent_wavevectors": 4, "frequency_cm-1": 39, "speed_km_per_s": 4.1, "lifetime_ps": 42, "percent_of_heat": 2.2}, {"branch": 3, "at": "q = (1/7, 0, 1/9)", "equivalent_wavevectors": 4, "frequency_cm-1": 42, "speed_km_per_s": 4.4, "lifetime_ps": 36, "percent_of_heat": 2.1}, {"branch": 2, "at": "q = (1/7, 0, 0)", "equivalent_wavevectors": 2, "frequency_cm-1": 16, "speed_km_per_s": 2.5, "lifetime_ps": 160, "percent_of_heat": 1.7}, {"branch": 1, "at": "q = (0, 1/3, 1/9)", "equivalent_wavevectors": 4, "frequency_cm-1": 23, "speed_km_per_s": 2.5, "lifetime_ps": 81, "percent_of_heat": 1.6}, {"branch": 1, "at": "q = (0, 1/3, 0)", "equivalent_wavevectors": 2, "frequency_cm-1": 16, "speed_km_per_s": 2.4, "lifetime_ps": 160, "percent_of_heat": 1.6}], "heat_capacity_weighted_anharmonic_linewidth_percent_of_frequency": 0.75, "cubic_forces_at_classical_thermal_displacements_percent_of_harmonic": 18, "four_phonon_percent_of_heat_carrying_phonons_scattering": 5, "tunnelling_percent_of_conductivity": 2}, "ground_state": {"method": "r²SCAN", "program": "dft", "energy_above_hull_meV_per_atom": 0, "magnetic_order": "none"}, "notes_on_the_results": {"notes": ["The conductivity would be 5% higher without four-phonon scattering, and unchanged in the relaxation-time approximation.", "Our own correction for the longest sound waves, which phono3py's mesh samples poorly, gives 12% of the conductivity.", "A separate calculation of its harmonic spectrum, by frozen waves, found no imaginary mode at its own wavevectors.", "The remaining notes are on the crystal's structure and ground state.", "The ground state's bands, in r²SCAN, touch or overlap only slightly, and that functional can close a real gap."]}, "run_times": {"this_property": ["Drawing of randomly displaced supercells: 2 s on 4 vCPUs (AMD EPYC).", "r²SCAN single point, 74 runs: from 24 s (60 atoms, 18 k-points) to 3.0 min (100 atoms, 40 k-points) on 16 vCPUs (AMD EPYC), summing to 85 min.", "phono3py and FourPhonon, phonon Boltzmann transport with three-phonon scattering and randomly sampled four-phonon processes, after a fit of force constants to given forces (20 atoms, 378 three-phonon q-points): 4.8 min on 16 vCPUs (Intel Xeon).", "Together these used 24 vCPU-hours."]}}